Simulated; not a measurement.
{"material": "InSb/Cd₀.₆₈₇₅Mg₀.₃₁₂₅Se₀.₁₂₅Te₀.₈₇₅ on InSb(110)", "family": "junctions between semiconductors of different families", "design": {"substrate": "InSb", "face": "110", "first": "InSb", "second": "Cd0.6875Mg0.3125Se0.125Te0.875"}, "junction": "InSb/Cd₀.₆₈₇₅Mg₀.₃₁₂₅Se₀.₁₂₅Te₀.₈₇₅ on InSb(110)", "substrate": "InSb", "face": "110", "method": "VASP. Each layer is strained to the substrate's lattice and relaxed in r²SCAN+rVV10. Its band edges are HSE06's, plus the shift that spin–orbit coupling gives the valence edge in r²SCAN. A superlattice of the two, relaxed in r²SCAN, lines them up. An alloy's conduction edge is the centre of its lowest unfolded valley. Its valence edge comes from the centre of its cell's three top levels, split again by the standard three-band formula, with its parents' calculated splitting under this strain and the cell's own strength of spin–orbit coupling.", "check_against_measurements": {"summary": "Against 14 measured junctions between families, the barrier for holes missed by 0.38 eV on average and by up to 0.75. Ten have germanium or its tin alloy as one side, six of them from one laboratory, and all ten steps came out too large in size. Only two join a III–V to a II–VI, and both came out about 0.2 eV too small. The other two, with silicon and copper chloride, came out 0.6 eV too small, and silicon-rich layers were left out of these rules after that was seen. Ten were measured on (001), where the offset depends on the interface's make-up, and all were calculated on (110). Barriers for electrons missed by 0.34 on average, their changes were no better than predicting none, and the gaps weren't scored.", "properties": {"barrier for holes": {"bar": "missed, with values 0.38 eV off on average against a bar of 0.34, though its error in a change is 0.17 where predicting no change has 0.49", "least_change_taken_as_resolved": "0.65 eV"}}, "failed": {"barrier for electrons": "an error in a change of 0.34 eV, against a bar of 0.17 and 0.33 for predicting no change"}}, "limits": "The atoms are at rest and the interfaces abrupt. Each layer is taken as coherent and uniform, whether or not it could be grown so. This method's gaps are mostly too small, by up to about 0.3 eV in cubic III–V compounds, 0.5 in cubic II–VI ones and 0.9 in ZnO, so it can close a narrow gap that is really open. Real interfaces between families mix and dope each other, which is left out. Against the centre of the top levels in cells of 256 atoms, in r²SCAN without spin–orbit coupling, an alloy's valence edge was mostly within 0.04 eV, but up to 0.12 too low in alloys of very unlike anions, whose highest, partly localised level lay up to 0.18 above it. The small cell also mixes the valleys, so the conduction edge can lie 0.3 eV above the cell's lowest level, and is then uncertain by about 0.1.", "definition": "A barrier is the step in energy that a carrier meets in passing from the first layer into the second, as the mean of the superlattice's two interfaces. For electrons it is the second layer's conduction edge less the first's, and for holes the first layer's valence edge less the second's.", "barriers_eV": {"HSE06": {"electrons": 0.544, "holes": 0.921}, "HSE06 with spin–orbit coupling": {"electrons": 0.544, "holes": 0.942}}, "alignment_as_calculated": "of type I, with both carriers in the first layer, though its smaller barrier is near enough to zero for the method's error to change the type", "first_layer": {"material": "InSb", "cell": "four atoms", "unstrained_a_by_Vegards_law_A": 6.527, "mean_strain_in_plane_percent": 0.0, "strain_along_growth_axis_percent": 0.0, "mean_tensile_stress_in_plane_GPa": 0.0, "mean_bond_lengths_A": {"In–Sb": 2.826}, "band_gap_eV": {"HSE06": 0.308, "HSE06 with spin–orbit coupling": 0.077}, "HSE06_valleys_above_conduction_edge_eV": {"Γ": [-0.0], "L": [0.74, 0.74, 0.74, 0.74], "Δ": [1.42, 1.42, 1.42], "X": [1.55, 1.55, 1.55]}, "r2SCAN_splitting_of_top_two_valence_bands_eV": 0.0, "structure_before_relaxing": {"cell_A": [[4.615, 0.0, 0.0], [0.0, 6.527, 0.0], [0.0, 0.0, 4.615]], "symbols": ["In", "Sb", "In", "Sb"], "positions_A": [[0.0, 0.0, 1.154], [0.0, 1.632, 3.461], [2.308, 3.264, 3.461], [2.308, 4.895, 1.154]]}, "structure_after_relaxing": {"cell_A": [[4.615, 0.0, 0.0], [0.0, 6.527, 0.0], [0.0, 0.0, 4.615]], "symbols": ["In", "Sb", "In", "Sb"], "positions_A": [[0.0, 0.0, 1.154], [0.0, 1.632, 3.461], [2.308, 3.264, 3.461], [2.308, 4.895, 1.154]]}}, "second_layer": {"material": "Cd0.6875Mg0.3125Se0.125Te0.875", "cell": "one special quasirandom structure of 32 atoms", "unstrained_a_by_Vegards_law_A": 6.448, "mean_strain_in_plane_percent": 1.23, "strain_along_growth_axis_percent": -1.16, "mean_tensile_stress_in_plane_GPa": 0.8, "mean_bond_lengths_A": {"Cd–Se": 2.703, "Cd–Te": 2.834, "Mg–Se": 2.603, "Mg–Te": 2.802}, "band_gap_eV": {"HSE06": 1.772, "HSE06 with spin–orbit coupling": 1.563}, "HSE06_valleys_above_conduction_edge_eV": {"Γ": [0.0], "L": [1.03, 1.05, 1.17, 1.18], "X": [1.52, 1.52, 1.5], "Δ": [1.6, 1.6, 1.59]}, "splitting_of_top_two_valence_bands_from_its_parents_under_this_strain_eV": 0.083, "small_cells_own_highest_level_above_the_valence_edge_eV": 0.004, "structure_before_relaxing": {"cell_A": [[9.231, 0.0, 0.0], [0.0, 13.054, 0.0], [0.0, 0.0, 9.052]], "symbols": ["Cd", "Te", "Mg", "Te", "Cd", "Te", "Cd", "Te", "Mg", "Te", "Cd", "Te", "Mg", "Te", "Mg", "Te", "Cd", "Te", "Cd", "Te", "Cd", "Te", "Cd", "Te", "Cd", "Te", "Cd", "Te", "Mg", "Se", "Cd", "Se"], "positions_A": [[0.0, 0.0, 1.132], [0.0, 1.632, 3.395], [2.308, 3.264, 3.395], [2.308, 4.895, 1.132], [0.0, 0.0, 5.658], [0.0, 1.632, 7.921], [2.308, 3.264, 7.921], [2.308, 4.895, 5.658], [0.0, 6.527, 1.132], [0.0, 8.159, 3.395], [2.308, 9.79, 3.395], [2.308, 11.422, 1.132], [0.0, 6.527, 5.658], [0.0, 8.159, 7.921], [2.308, 9.79, 7.921], [2.308, 11.422, 5.658], [4.615, 0.0, 1.132], [4.615, 1.632, 3.395], [6.923, 3.264, 3.395], [6.923, 4.895, 1.132], [4.615, 0.0, 5.658], [4.615, 1.632, 7.921], [6.923, 3.264, 7.921], [6.923, 4.895, 5.658], [4.615, 6.527, 1.132], [4.615, 8.159, 3.395], [6.923, 9.79, 3.395], [6.923, 11.422, 1.132], [4.615, 6.527, 5.658], [4.615, 8.159, 7.921], [6.923, 9.79, 7.921], [6.923, 11.422, 5.658]]}, "structure_after_relaxing": {"cell_A": [[9.231, 0.0, 0.0], [0.0, 13.054, 0.0], [0.0, 0.0, 9.013]], "symbols": ["Cd", "Te", "Mg", "Te", "Cd", "Te", "Cd", "Te", "Mg", "Te", "Cd", "Te", "Mg", "Te", "Mg", "Te", "Cd", "Te", "Cd", "Te", "Cd", "Te", "Cd", "Te", "Cd", "Te", "Cd", "Te", "Mg", "Se", "Cd", "Se"], "positions_A": [[0.008, -0.039, 1.121], [0.006, 1.634, 3.411], [2.31, 3.267, 3.398], [2.306, 4.936, 1.135], [-0.092, -0.136, 5.645], [-0.009, 1.627, 7.859], [2.31, 3.262, 7.851], [2.339, 4.984, 5.607], [-0.001, 6.536, 1.103], [-0.022, 8.155, 3.381], [2.301, 9.774, 3.379], [2.319, 11.368, 1.057], [0.002, 6.52, 5.635], [0.011, 8.187, 7.865], [2.432, 9.637, 7.866], [2.317, 11.383, 5.688], [4.601, -0.017, 1.136], [4.595, 1.641, 3.412], [6.907, 3.275, 3.392], [6.925, 4.964, 1.115], [4.702, -0.119, 5.631], [4.626, 1.627, 7.861], [6.923, 3.267, 7.874], [6.893, 5.0, 5.645], [4.617, 6.618, 1.047], [4.632, 8.174, 3.428], [6.924, 9.842, 3.47], [6.907, 11.403, 1.109], [4.613, 6.637, 5.775], [4.607, 8.198, 7.851], [6.847, 9.759, 7.804], [6.909, 11.393, 5.657]]}}, "superlattice_before_relaxing": {"cell_A": [[9.231, 0.0, 0.0], [0.0, 13.054, 0.0], [0.0, 0.0, 36.487]], "symbols": ["In", "Sb", "In", "Sb", "In", "Sb", "In", "Sb", "In", "Sb", "In", "Sb", "In", "Sb", "In", "Sb", "In", "Sb", "In", "Sb", "In", "Sb", "In", "Sb", "In", "Sb", "In", "Sb", "In", "Sb", "In", "Sb", "In", "Sb", "In", "Sb", "In", "Sb", "In", "Sb", "In", "Sb", "In", "Sb", "In", "Sb", "In", "Sb", "In", "Sb", "In", "Sb", "In", "Sb", "In", "Sb", "In", "Sb", "In", "Sb", "In", "Sb", "In", "Sb", "Cd", "Te", "Mg", "Te", "Cd", "Te", "Cd", "Te", "Mg", "Te", "Cd", "Te", "Mg", "Te", "Mg", "Te", "Cd", "Te", "Cd", "Te", "Cd", "Te", "Cd", "Te", "Cd", "Te", "Cd", "Te", "Mg", "Se", "Cd", "Se", "Cd", "Te", "Mg", "Te", "Cd", "Te", "Cd", "Te", "Mg", "Te", "Cd", "Te", "Mg", "Te", "Mg", "Te", "Cd", "Te", "Cd", "Te", "Cd", "Te", "Cd", "Te", "Cd", "Te", "Cd", "Te", "Mg", "Se", "Cd", "Se"], "positions_A": [[0.0, 0.0, 1.154], [0.0, 1.632, 3.461], [2.308, 3.264, 3.461], [2.308, 4.895, 1.154], [0.0, 0.0, 5.769], [0.0, 1.632, 8.077], [2.308, 3.264, 8.077], [2.308, 4.895, 5.769], [0.0, 0.0, 10.384], [0.0, 1.632, 12.692], [2.308, 3.264, 12.692], [2.308, 4.895, 10.384], [0.0, 0.0, 15.0], [0.0, 1.632, 17.307], [2.308, 3.264, 17.307], [2.308, 4.895, 15.0], [0.0, 6.527, 1.154], [0.0, 8.159, 3.461], [2.308, 9.79, 3.461], [2.308, 11.422, 1.154], [0.0, 6.527, 5.769], [0.0, 8.159, 8.077], [2.308, 9.79, 8.077], [2.308, 11.422, 5.769], [0.0, 6.527, 10.384], [0.0, 8.159, 12.692], [2.308, 9.79, 12.692], [2.308, 11.422, 10.384], [0.0, 6.527, 15.0], [0.0, 8.159, 17.307], [2.308, 9.79, 17.307], [2.308, 11.422, 15.0], [4.615, 0.0, 1.154], [4.615, 1.632, 3.461], [6.923, 3.264, 3.461], [6.923, 4.895, 1.154], [4.615, 0.0, 5.769], [4.615, 1.632, 8.077], [6.923, 3.264, 8.077], [6.923, 4.895, 5.769], [4.615, 0.0, 10.384], [4.615, 1.632, 12.692], [6.923, 3.264, 12.692], [6.923, 4.895, 10.384], [4.615, 0.0, 15.0], [4.615, 1.632, 17.307], [6.923, 3.264, 17.307], [6.923, 4.895, 15.0], [4.615, 6.527, 1.154], [4.615, 8.159, 3.461], [6.923, 9.79, 3.461], [6.923, 11.422, 1.154], [4.615, 6.527, 5.769], [4.615, 8.159, 8.077], [6.923, 9.79, 8.077], [6.923, 11.422, 5.769], [4.615, 6.527, 10.384], [4.615, 8.159, 12.692], [6.923, 9.79, 12.692], [6.923, 11.422, 10.384], [4.615, 6.527, 15.0], [4.615, 8.159, 17.307], [6.923, 9.79, 17.307], [6.923, 11.422, 15.0], [0.008, 13.015, 19.583], [0.006, 1.634, 21.872], [2.31, 3.267, 21.859], [2.306, 4.936, 19.596], [9.138, 12.918, 24.106], [9.221, 1.627, 26.321], [2.31, 3.262, 26.312], [2.339, 4.984, 24.068], [9.23, 6.536, 19.564], [9.208, 8.155, 21.842], [2.301, 9.774, 21.84], [2.319, 11.368, 19.518], [0.002, 6.52, 24.096], [0.011, 8.187, 26.326], [2.432, 9.637, 26.327], [2.317, 11.383, 24.149], [4.601, 13.037, 19.597], [4.595, 1.641, 21.873], [6.907, 3.275, 21.853], [6.925, 4.964, 19.576], [4.702, 12.935, 24.092], [4.626, 1.627, 26.322], [6.923, 3.267, 26.335], [6.893, 5.0, 24.106], [4.617, 6.618, 19.508], [4.632, 8.174, 21.889], [6.924, 9.842, 21.932], [6.907, 11.403, 19.57], [4.613, 6.637, 24.236], [4.607, 8.198, 26.312], [6.847, 9.759, 26.265], [6.909, 11.393, 24.118], [0.008, 13.015, 28.595], [0.006, 1.634, 30.885], [2.31, 3.267, 30.872], [2.306, 4.936, 28.609], [9.138, 12.918, 33.119], [9.221, 1.627, 35.333], [2.31, 3.262, 35.325], [2.339, 4.984, 33.081], [9.23, 6.536, 28.577], [9.208, 8.155, 30.855], [2.301, 9.774, 30.853], [2.319, 11.368, 28.531], [0.002, 6.52, 33.109], [0.011, 8.187, 35.339], [2.432, 9.637, 35.34], [2.317, 11.383, 33.162], [4.601, 13.037, 28.61], [4.595, 1.641, 30.886], [6.907, 3.275, 30.866], [6.925, 4.964, 28.589], [4.702, 12.935, 33.105], [4.626, 1.627, 35.335], [6.923, 3.267, 35.348], [6.893, 5.0, 33.119], [4.617, 6.618, 28.521], [4.632, 8.174, 30.902], [6.924, 9.842, 30.944], [6.907, 11.403, 28.583], [4.613, 6.637, 33.249], [4.607, 8.198, 35.325], [6.847, 9.759, 35.278], [6.909, 11.393, 33.131]]}, "superlattice_after_relaxing": {"cell_A": [[9.231, 0.0, 0.0], [0.0, 13.054, 0.0], [0.0, 0.0, 36.487]], "symbols": ["In", "Sb", "In", "Sb", "In", "Sb", "In", "Sb", "In", "Sb", "In", "Sb", "In", "Sb", "In", "Sb", "In", "Sb", "In", "Sb", "In", "Sb", "In", "Sb", "In", "Sb", "In", "Sb", "In", "Sb", "In", "Sb", "In", "Sb", "In", "Sb", "In", "Sb", "In", "Sb", "In", "Sb", "In", "Sb", "In", "Sb", "In", "Sb", "In", "Sb", "In", "Sb", "In", "Sb", "In", "Sb", "In", "Sb", "In", "Sb", "In", "Sb", "In", "Sb", "Cd", "Te", "Mg", "Te", "Cd", "Te", "Cd", "Te", "Mg", "Te", "Cd", "Te", "Mg", "Te", "Mg", "Te", "Cd", "Te", "Cd", "Te", "Cd", "Te", "Cd", "Te", "Cd", "Te", "Cd", "Te", "Mg", "Se", "Cd", "Se", "Cd", "Te", "Mg", "Te", "Cd", "Te", "Cd", "Te", "Mg", "Te", "Cd", "Te", "Mg", "Te", "Mg", "Te", "Cd", "Te", "Cd", "Te", "Cd", "Te", "Cd", "Te", "Cd", "Te", "Cd", "Te", "Mg", "Se", "Cd", "Se"], "positions_A": [[0.022, -0.06, 1.222], [0.002, 1.731, 3.41], [2.307, 3.387, 3.426], [2.314, 4.958, 1.083], [-0.004, 0.112, 5.735], [-0.003, 1.729, 8.052], [2.306, 3.357, 8.067], [2.302, 4.982, 5.756], [-0.002, 0.089, 10.353], [-0.002, 1.726, 12.658], [2.307, 3.359, 12.683], [2.308, 4.992, 10.372], [-0.003, 0.108, 14.973], [0.001, 1.68, 17.306], [2.304, 3.288, 17.197], [2.301, 5.018, 14.976], [-0.0, 6.553, 1.234], [0.008, 8.272, 3.465], [2.306, 9.928, 3.445], [2.324, 11.381, 1.046], [-0.003, 6.618, 5.755], [-0.003, 8.253, 8.06], [2.307, 9.881, 8.058], [2.303, 11.53, 5.764], [-0.001, 6.622, 10.368], [-0.002, 8.259, 12.671], [2.307, 9.887, 12.674], [2.307, 11.514, 10.364], [-0.003, 6.665, 15.001], [0.003, 8.156, 17.382], [2.284, 9.784, 17.189], [2.305, 11.527, 14.975], [4.585, -0.021, 1.265], [4.609, 1.742, 3.456], [6.919, 3.376, 3.433], [6.91, 4.975, 1.115], [4.615, 0.1, 5.757], [4.615, 1.728, 8.063], [6.921, 3.359, 8.069], [6.925, 4.98, 5.758], [4.614, 0.091, 10.363], [4.614, 1.723, 12.667], [6.92, 3.359, 12.672], [6.92, 4.995, 10.369], [4.615, 0.104, 14.982], [4.614, 1.688, 17.305], [6.925, 3.28, 17.175], [6.927, 5.017, 14.962], [4.61, 6.602, 1.15], [4.603, 8.274, 3.426], [6.921, 9.89, 3.436], [6.899, 11.441, 1.091], [4.614, 6.609, 5.718], [4.615, 8.249, 8.03], [6.92, 9.886, 8.055], [6.924, 11.521, 5.747], [4.613, 6.628, 10.351], [4.614, 8.255, 12.664], [6.92, 9.89, 12.686], [6.92, 11.513, 10.369], [4.615, 6.645, 14.989], [4.609, 8.202, 17.334], [6.943, 9.776, 17.223], [6.924, 11.52, 14.999], [-0.001, 13.066, 19.53], [0.016, 1.543, 21.926], [2.319, 3.143, 21.904], [2.295, 4.821, 19.641], [9.143, 12.814, 24.14], [9.219, 1.537, 26.345], [2.305, 3.176, 26.326], [2.339, 4.897, 24.079], [9.238, 6.454, 19.607], [9.207, 8.061, 21.879], [2.311, 9.662, 21.843], [2.305, 11.377, 19.579], [0.009, 6.434, 24.136], [0.024, 8.103, 26.355], [2.441, 9.561, 26.352], [2.323, 11.279, 24.159], [4.618, 13.051, 19.508], [4.604, 1.538, 21.893], [6.918, 3.164, 21.875], [6.937, 4.853, 19.579], [4.704, 12.842, 24.116], [4.627, 1.545, 26.34], [6.926, 3.19, 26.338], [6.897, 4.924, 24.108], [4.61, 6.525, 19.562], [4.636, 8.067, 21.958], [6.917, 9.744, 21.946], [6.927, 11.381, 19.619], [4.61, 6.538, 24.291], [4.603, 8.107, 26.351], [6.85, 9.663, 26.282], [6.911, 11.296, 24.137], [0.007, 12.93, 28.623], [0.016, 1.553, 30.909], [2.313, 3.185, 30.873], [2.294, 4.852, 28.621], [9.135, 12.819, 33.127], [9.215, 1.552, 35.342], [2.306, 3.223, 35.384], [2.336, 4.885, 33.078], [9.232, 6.469, 28.606], [9.21, 8.059, 30.893], [2.304, 9.678, 30.863], [2.321, 11.283, 28.55], [0.004, 6.412, 33.137], [0.008, 8.151, 35.329], [2.455, 9.58, 35.371], [2.32, 11.291, 33.171], [4.602, 12.959, 28.633], [4.597, 1.567, 30.909], [6.917, 3.196, 30.867], [6.935, 4.888, 28.594], [4.705, 12.845, 33.117], [4.628, 1.554, 35.356], [6.923, 3.242, 35.431], [6.897, 4.903, 33.131], [4.613, 6.523, 28.554], [4.629, 8.072, 30.937], [6.92, 9.738, 30.938], [6.905, 11.316, 28.593], [4.612, 6.517, 33.266], [4.616, 8.104, 35.341], [6.829, 9.769, 35.343], [6.907, 11.304, 33.11]]}, "run_times": ["r²SCAN+rVV10 relaxation of a strained layer in VASP, 2 runs (4 to 32 atoms): 134 to 3,693 s each on 16 vCPUs (AMD EPYC).", "r²SCAN and HSE06 levels of a strained layer in VASP, 2 runs (4 to 32 atoms): 279 to 2,718 s each on 16 vCPUs (AMD EPYC).", "r²SCAN levels of a strained layer, without and with spin–orbit coupling, in VASP, 2 runs (4 to 32 atoms): 91 to 1,305 s each on 16 vCPUs (AMD EPYC).", "r²SCAN relaxation of the superlattice in VASP (128 atoms): 5,502 s on 60 vCPUs (AMD EPYC)."]}